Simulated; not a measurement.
{"formula": "TlCd(NO2)3", "space_group": "R3", "property": "point defect", "of": {"defect": "interstitial H"}, "method": {"name": "DD-RSH-CAM supercell at one k-point, with the atoms held where r²SCAN left them after a search in PBEsol, and corrected for its size", "program": "VASP 6.6.1, with our DFT code for the band gap and the permittivities, and pydefect 0.10.1 for the correction", "known_error": "Hydrogen's levels were 0.13 eV from measured ones on average in eight semiconductors, though in wide gaps it came out deep where a shallow state is also seen."}, "notes": ["Charges from +1 to −1 were calculated, in a supercell of 88 atoms whose images lie 10.7 Å apart. There, at one mean-value k-point, away from Γ, VASP relaxed 13 defect structures with PBEsol, and then, with r²SCAN, the best at each charge that the defect held. A relaxation stops, often at its first step in the second functional, once it is predicted to gain under 4 meV more in the first or 8 meV in the second, and that gain is counted. One that runs out of steps may have up to 50 meV left. The size correction (after Kumagai and Oba) uses a static permittivity of 10.5 to 10.8 by axis.", "Only its likeliest places were calculated, so a lower one may have been missed. Only the nearest neighbours are listed, so longer bonds may be left out.", "In our tests on nine oxides of Zn, Cd or main-group metals, DD-RSH-CAM's gap was always wider than the measured one, by 0.7 eV on average. So this gap may be too wide, and levels may lie nearer one edge or both than is given.", "The remaining notes are on the crystal's structure and ground state.", "The gap of an oxide of Zn, Cd, In or tetravalent Sn in r²SCAN is often half the real one.", "With spin–orbit coupling a gap in r²SCAN is usually too narrow, so it needn't be nearer the real one than the gap without."], "caution": "Some of these results are doubtful; see the notes after them.", "structure": {"cell": {"a": 7.615, "c": 9.151}, "sites": [["Tl", "3a", 0, 0, 0], ["Cd", "3a", 0, 0, 0.4758], ["N", "9b", 0.1699, 0.7814, 0.32], ["O", "9b", 0.0013, 0.7671, 0.2945], ["O", "9b", 0.1119, 0.3764, 0.4265]], "relaxed_in": "r²SCAN", "starting_structure": "a calculated one from the Materials Project"}, "values": {"host_band_gap_eV": 5.92, "stable_charges": [1, 0, -1], "transition_levels": [{"charges": "+1/0", "above_valence_band_eV": 3.1, "below_conduction_band_eV": 2.83}, {"charges": "0/-1", "above_valence_band_eV": 3.84, "below_conduction_band_eV": 2.09}]}, "ground_state": {"method": "r²SCAN", "program": "our DFT code", "energy_above_hull_meV_per_atom": 106, "magnetic_order": "none"}, "notes_on_the_results": {"notes": ["VASP then ran DD-RSH-CAM on three of the defect's structures and on the perfect cell, with the atoms held. Those are the states that were stable in r²SCAN or might become so, and the hybrid hasn't tested any other charge. The valence-band top is the perfect cell's highest level, moved by r²SCAN's step from its k-point to the true top, and the gap of 5.9 eV is DD-RSH-CAM's by our DFT code. These values leave out spin–orbit coupling, which narrows the ground state's gap by 0.14 eV. DD-RSH-CAM's share of exact exchange falls from 100% at short range to 30% at long range, which is the inverse of the crystal's electronic permittivity, and is half way between at 0.4 Å.", "As the Fermi level rises through the gap, the defect's charge goes from +1 to 0, then −1. (+1/0) lies 3.10 eV above the valence-band top and 2.83 eV below the conduction-band bottom. (0/−1) lies 3.84 eV above the valence-band top and 2.09 eV below the conduction-band bottom.", "Counting from the valence-band top, the study from r²SCAN's energies, in HSE06's gap of 3.9 eV, has (+1/0) at 1.96 eV; (0/−1) at 2.41 eV. That puts (+1/0) 1.90 eV and (0/−1) 1.45 eV below HSE06's conduction-band bottom.", "At a charge of +1, it has 1 N at 1.15 Å and 1 O at 1.40 Å, and one N atom has moved 0.7 Å towards it. At a charge of 0, with one unpaired electron and 93% of the atoms' spin on one N and two O, it has 1 N at 1.06 Å. At a charge of −1, it has 1 N at 1.03 Å.", "At a charge of +1, DD-RSH-CAM leaves a force of 1.3 eV/Å, net of any in the perfect cell, on an atom, so that state might gain up to some tenths of an eV by relaxing.", "The remaining notes are on the crystal's structure and ground state.", "Learned potentials relaxed some other structures of this formula and put them higher, and DFT didn't calculate them, so one may still be lower."]}, "run_times": {"this_property": ["Our DFT code, r²SCAN DFPT permittivity and Born charges with their ground state (11 atoms, 108 k-points, further k-points of its own for the field's response): 12 s on 16 vCPUs (AMD EPYC).", "Our DFT code, RPA@r²SCAN dielectric matrix at one q-point with its ground state (11 atoms, 4 k-points, 639 empty bands, 150 eV screening cutoff): 13 s on 16 vCPUs (Intel Xeon).", "Our DFT code, DD-RSH-CAM single point (11 atoms, 54 k-points): 40 s on 16 vCPUs (Intel Xeon).", "Our DFT code, DD-RSH-CAM's screened stand-in single point with band energies (11 atoms, 54 k-points, bands at 2 k-points): 62 s on 16 vCPUs (Intel Xeon).", "Our DFT code, r²SCAN single point (11 atoms, 250 k-points): 20 s on 4 vCPUs (Intel Xeon).", "Our DFT code, HSE06 single point with band energies (11 atoms, 54 k-points, bands at 2 k-points): 25 s on 16 vCPUs (AMD EPYC).", "Our DFT code, r²SCAN single point with band energies (11 atoms, 128 k-points, bands at 4 k-points): 13 s on 4 vCPUs (Intel Xeon).", "Our DFT code, r²SCAN DFPT Γ-point phonons, permittivity and Born charges with their ground state (11 atoms, 108 k-points, further k-points of its own for the field's response): 20 s on 16 vCPUs (AMD EPYC).", "pydefect, finite-size charge corrections, 15 runs: 2 to 3 s each on 4 vCPUs (AMD EPYC), summing to 37 s.", "Its runs, timed or not, include those on the perfect crystal, and the semilocal search for the defect's structures."]}}